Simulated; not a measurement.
{"formula": "PdAgSb4", "space_group": "P2_1/c", "property": "optical response and colour of a metal", "method": {"name": "r²SCAN", "program": "dft", "known_error": "In our tests on 21 metals, its reflectance near 633 nm missed the measured one by 4 percentage points in the median, but by 19 to 28 in copper, TiN and AuAl₂, and in an earlier test by 38 in VN."}, "notes": ["The spectrum is that of independent particles, without local fields or spin–orbit coupling. The free electrons' damping isn't calculated, but taken as 0.1 eV. The transitions between bands are smeared by 0.1 eV, and their lifetimes, which would smooth peaks and dips, are left out.", "A reflectance is a flat surface's at normal incidence, and the colour is that of its mirror reflection in daylight. They and ε are means over polarisations. The film is free-standing and has that mean ε, and the sunlight is AM1.5G. The sphere is far smaller than the wavelength, and a value for a range is a mean over photon energy.", "The lowest plasmon is taken as the first energy at which ε₁ rises through zero with an ε₂ under 2, or under 5 if that zero is sharp. The strongest peak of energy loss can lie far higher. Over 8 eV ε₁ often grazes zero, so the plasmon can be many eV wide, and another zero could have counted. Its energy hasn't been tested against measurement."], "structure": {"cell": {"a": 6.652, "b": 6.645, "c": 6.642, "beta": 90.15}, "sites": [["Pd", "2a", 0, 0, 0], ["Ag", "2d", 0.5, 0, 0.5], ["Sb", "4e", 0.1147, 0.1294, 0.3704], ["Sb", "4e", 0.3663, 0.6199, 0.3814]], "relaxed_in": "r²SCAN", "starting_structure": "a calculated one from the Alexandria database"}, "values": {"unscreened_plasma_energy_of_free_electrons_eV": 4.1, "least_unscreened_plasma_energy_over_polarisations_eV": 4.01, "polarisation_of_plasmon_and_onset": "none, as they are those of the mean ε", "lowest_plasmon_eV": 15.33, "interband_onset_eV": null, "reflectance_percent": {"450 nm": 66, "550 nm": 63, "633 nm": 63, "650 nm": 63}, "permittivity_at_633_nm": {"ε1": -5.8, "ε2": 29}, "interband_ε2": {"0.5 eV": 54, "0.75 eV": 40, "1 eV": 51, "1.25 eV": 44, "1.5 eV": 40, "2 eV": 28, "3 eV": 15, "5 eV": 4.1}, "plasmonic_quality_−ε1/ε2_at_633_nm": 0.2, "colour_CIELAB": {"L*": 84, "a*": 0, "b*": -2, "C*": 2}, "sunlight_absorbed_by_an_opaque_piece_percent": 35, "daylight_through_a_10_nm_film_percent": 15, "width_of_hyperbolic_range_eV": 0.0, "absorption_of_a_small_sphere_in_water_um2_per_um3": {"400 to 700 nm": 11, "700 to 1350 nm": 3.4}, "mean_interband_ε2_from_800_to_2500_nm": 45}, "ground_state": {"method": "r²SCAN", "program": "dft", "energy_above_hull_meV_per_atom": 84, "magnetic_order": "none"}, "notes_on_the_results": {"notes": ["The free electrons' plasma energy is 4.10 eV (4.1 at 26° from c, 4.1 along b and 4.0 at 26° from a). The mean ε₁ first rises through zero at 0.73 eV, but with an ε₂ of 44 that is too damped to count as a plasmon. The lowest zero that is sharp, or has little loss, is the plasmon at 15.33 eV.", "The mean ε₂ of the transitions between bands is already over 1 at 0.3 eV, the lowest energy that is looked at, so no onset is given. A clear window, in which it stays under 1 just above the plasmon, is looked for only where the plasmon lies under 5 eV.", "At 633 nm, depending on the polarisation, the reflectance runs from 62 to 64%, a contrast of 2 points.", "Between 0.5 and 5 eV, a small sphere of it in water absorbs with its most prominent peak at 4.96 eV, where its cross-section for each volume is 127 μm² per μm³ and ε is −3.1 + 4.0i for the polarisation that absorbs most. The sphere's plasmon needs ε₁ near −3.5 and a small ε₂.", "From 1.15 eV to 1.49 eV, ε₁ is negative for one polarisation and positive for another, and that is the widest of several such stretches. But to count as hyperbolic it has to be larger in size than ε₂ in both, and no such range is 0.05 eV wide. Within that stretch it comes nearest at 1.32 eV, where ε is −2.9 + 44i along b and 2.8 + 43i at 41° from c."]}, "run_times": {"this_property": ["r²SCAN single point with independent-particle optics (12 atoms, 200 k-points, 100-point k-mesh for the optics, 192 bands, k·p interpolation between the k-points): 80 s on 16 vCPUs (Intel Xeon)."]}}